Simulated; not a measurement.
{"formula": "Sr3GaN3", "space_group": "P6_3/m", "property": "doping limits", "method": {"name": "r²SCAN supercells of the charged native defects, at one k-point, corrected for their size, and set against HSE06's band edges", "program": "VASP 6.6.1, with our DFT code for the band edges and the permittivity, and pydefect 0.10.1 for the correction", "known_error": "Where two crystals' limits differed by 0.75 eV or more, the one with the lower value had reached the higher measured carrier density in 26 of 26 p-type pairs, mostly against three oxides, and 36 of 47 n-type ones, and in wide gaps the limits can be too hopeful by 0.7 eV or more."}, "notes": ["The limits are from vacancies of Sr, Ga and N; interstitial Sr, Ga and N; the antisites N on Sr, N on Ga, Sr on N, Ga on N, Ga on Sr and Sr on Ga. Net charges are in brackets, with any spin. With its electrons paired, each is taken at its usual charges, or, if it has none, at growing charges of both signs, up to one that is too great for it, and beyond 4 only as far as its ions' full charges lead. Unpaired electrons are tried where one of those states has a level for them. A listed state needn't be the defect's stable one anywhere in the gap, and at a high charge may include carriers that the host traps beside it. The supercell has 84 atoms, and its images lie 10.8 Å apart. There, at one mean-value k-point, away from Γ, VASP relaxed 96 defect structures with PBEsol, and then, with r²SCAN, each defect's best at each charge that it held. A relaxation stops, often at its first step in the second functional, once it is predicted to gain under 4 meV more in the first or 8 meV in the second, and that gain is counted. One that runs out of steps may have up to 50 meV left. The size correction (after Kumagai and Oba) uses a static permittivity of 13.7 to 14.3 by axis.", "A limit is the Fermi level at which the first of these native defects costs nothing, and says nothing of whether a dopant dissolves or is shallow."], "values": {"host_band_gap_eV": 1.42, "p_type_limit_above_valence_band_eV": 1.01, "n_type_limit_below_conduction_band_eV": -1.36, "growth_for_these_limits": "the best for each doping"}, "structure": {"cell": {"a": 7.57, "c": 5.408}, "sites": [["Sr", "6h", 0.358, 0.0719, 0.25], ["Ga", "2c", "1/3", "2/3", 0.25], ["N", "6h", 0.0956, 0.693, 0.25]], "relaxed_in": "r²SCAN", "starting_structure": "a measured one from the Crystallography Open Database"}, "ground_state": {"method": "r²SCAN", "program": "our DFT code", "energy_above_hull_meV_per_atom": 0, "magnetic_order": "none"}, "notes_on_the_results": {"notes": ["Aligned by the mean electrostatic potential, HSE06's valence-band top lies 0.47 eV below r²SCAN's, and its conduction-band bottom 0.06 eV above r²SCAN's, whose gap is 0.89 eV with the supercell's settings. The chemical potentials are bounded by the crystal's competing phases, calculated in our DFT code with r²SCAN at 0 K, and by N₂ at 1000 K and 1 bar, with free energies from CODATA and the NIST-JANAF tables. Any lower form of its own formula is ignored.", "p-type limit: 1.01 eV, counted from the valence-band top into the gap. With the Fermi level there, the N vacancy (+) costs nothing. This is in the growth that favours p-type doping most, with chemical potentials, counted from the elements at 0 K, of −0.51 eV for Sr, −1.01 eV for Ga and −1.03 eV for N, in equilibrium with N₂ gas at 1000 K and 1 bar and solid Sr₂N from the Materials Project.", "In that growth, with the Fermi level at the valence-band top, the formation energies, in the order in which the donors would pin it, are −1.01 eV for the N vacancy (+), −1.54 eV for the N vacancy (2+, spin 1/2), −1.54 eV for the N vacancy (3+), −1.15 eV for Sr on N (3+), −1.29 eV for Sr on N (4+, spin 1/2), −0.60 eV for interstitial Sr (2+), −1.03 eV for Sr on N (5+), −0.11 eV for Ga on N (4+), 0.17 eV for Ga on N (3+, spin 1/2), 0.91 eV for interstitial N (3+), 0.63 eV for N on Ga (2+), 0.68 eV for interstitial N (2+, spin 1/2), 1.17 eV for interstitial Ga (3+), 0.79 eV for Ga on N (2+), 1.36 eV for interstitial Ga (2+, spin 1/2), 0.97 eV for interstitial N (+, spin 1), 3.78 eV for N on Sr (3+), 1.52 eV for Ga on Sr (+), 1.77 eV for interstitial Ga (+), 4.54 eV for N on Sr (2+, spin 1/2) and 4.82 eV for N on Sr (+). Where a defect costs more at a greater charge, by these energies it never takes that charge with the Fermi level in the gap. Around the N vacancy (+), its nearest Ga (at first 1.91 Å away) moves about 0.05 Å inwards.", "n-type limit: −1.36 eV, counted from the conduction-band bottom into the gap, and so inside the band. Only with the Fermi level there would interstitial N (3−) cost nothing. This is in the growth that favours n-type doping most, with chemical potentials, counted from the elements at 0 K, of −0.40 eV for Sr, −0.70 eV for Ga and −1.24 eV for N, in equilibrium with solid SrGa₂ from the Materials Project and solid Sr₂N from the Materials Project.", "In that growth, with the Fermi level at the conduction-band bottom, the formation energies, in the order in which the acceptors would pin it, are 4.09 eV for interstitial N (3−), 4.66 eV for the Ga vacancy (3−), 3.47 eV for interstitial N (2−, spin 1/2), 4.04 eV for the Sr vacancy (2−), 4.05 eV for Ga on N (2−), 4.08 eV for the Ga vacancy (2−, spin 1/2), 11.97 eV for N on Sr (5−), 4.91 eV for N on Ga (2−), 7.55 eV for N on Sr (3−), 10.30 eV for N on Sr (4−, spin 1/2), 2.75 eV for interstitial N (−), 3.01 eV for Sr on Ga (−), 6.09 eV for N on Sr (2−, spin 1/2), 3.32 eV for Ga on Sr (−), 3.36 eV for Ga on N (−, spin 1/2), 4.08 eV for N on Ga (−, spin 1/2), 4.44 eV for the Sr vacancy (−, spin 1/2) and 6.52 eV for N on Sr (−). Where a defect costs more at a greater charge, by these energies it never takes that charge with the Fermi level in the gap. Interstitial N (3−) has 6 Sr at 2.54 Å.", "N on Ga (4+), N on Ga (3+), Ga on N (6+) and Ga on N (5+) are left out, since each doesn't hold that charge here, and takes electrons from the valence band or from distant atoms. Sr on N (+), the N vacancy (3−), the N vacancy (−), the N vacancy (2−), N on Ga (4−), N on Ga (3−), Sr on N (−), Ga on N (4−) and Ga on N (3−) are left out, since each doesn't hold that charge here, and gives electrons to the conduction band or to distant atoms. Whether a defect holds a charge was tested only in PBEsol or r²SCAN, so a state that is left out might be held with the Fermi level between r²SCAN's band edge and HSE06's. The n-type limit lies beyond r²SCAN's own band edge, so such a state could pin the Fermi level sooner. A hole or an electron in a wide orbital that is made of a band's own states is taken to move with that band's edge from r²SCAN to HSE06. The formation energies above include that change, which is 0.11 eV for N on Ga (2−) and 0.06 eV for N on Ga (−, spin 1/2). Far inside a band, a charge state that wasn't calculated can form first. So may one that the defect doesn't hold at the band's edge. Such a limit can therefore be too hopeful, by up to about 1 eV.", "The remaining notes are on the crystal's structure and ground state.", "At its size, the gap in r²SCAN is typically 20 to 40% too narrow, by our tests, and can be under half the real one."]}, "run_times": {"this_property": ["Our DFT code, r²SCAN single point (14 atoms, 45 k-points): 5 s on 4 vCPUs (Intel Xeon 6975P-C).", "Our DFT code, HSE06 single point with band energies (14 atoms, 80 k-points, bands at 1 k-point): 49 s on 16 vCPUs (AMD EPYC).", "Our DFT code, r²SCAN single point with band energies (14 atoms, 96 k-points, bands at 4 k-points): 10 s on 4 vCPUs (AMD EPYC).", "Our DFT code, r²SCAN DFPT Γ-point phonons, permittivity and Born charges with their ground state (14 atoms, 96 k-points, further k-points of its own for the field's response): 2.0 min on 4 vCPUs (AMD EPYC 9R45).", "pydefect, finite-size charge corrections, 137 runs: 2 to 6 s each on 4 vCPUs (AMD EPYC), summing to 7.1 min.", "Its runs, timed or not, include those on the perfect crystal, and any on an element, but not those behind its hull of competing phases."]}}